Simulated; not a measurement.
{"material": "amorphous Si₀.₆Al₀.₄O₀.₇₂N₀.₇₂ on GaAs", "family": "amorphous insulators on silicon, germanium and other cubic channels", "design": {"channel": "GaAs", "host": "Si", "guest": "Al", "share": 0.4, "nitrogen": 0.5}, "what": "one periodic stack of amorphous Si₀.₆Al₀.₄O₀.₇₂N₀.₇₂ and GaAs(001), with two interfaces", "formula": "Al27Ga48As40N53O53Si40", "method": "A stack is periodic, with two abrupt interfaces on GaAs(001), and has no native oxide, interlayer, hydrogen or fixed charge. Both of the channel's faces end in Ga. The insulator has just enough extra anions to take the electrons of the faces' cut bonds. The insulator was melted and quenched between the faces by the learned potential PET-MAD, with every mass set to 25 u, under restraints that keep the channel whole, its back bonds free of anions, the anions apart and the film unpolarised. Then r²SCAN relaxed it for up to about eight steps at one k-point, with the channel's inner planes held, and lined up the two sides by the potentials at their atoms. The insulator's edges are medians over 6 cells of the glass alone, which PET-MAD quenched and r²SCAN relaxed. They are from PBE0 with 1/ε∞ of exact exchange, in one snapshot of PET-MAD's zero-point and 300 K vibrations. The channel's edges are HSE06's at r²SCAN's lattice, with the valence edge raised as spin–orbit coupling raises r²SCAN's. The code is our DFT code, but for the channel's lattice and spin–orbit shift and the glass's ε∞, which are VASP's.", "check_against_measurements": {"summary": "This method failed its check, against internal photoemission from one group on 12 channels and photoemission from seven groups on silicon. Between channels, a change in the insulator's conduction edge over the channel's valence edge was 0.68 eV off (root mean square), where 0.5 was allowed and predicting no change gives 0.70. A change of insulator was 0.69 eV off for electrons, against 0.64, and 0.87 for holes, against 0.92. Without silica, both were about twice as far off as predicting no change. Against internal photoemission, the conduction edges of insulators other than silica lay 0.5 eV too low on silicon, on average, and 0.5 eV too high on germanium. Barriers for holes were 0.7 eV too high on average, and Al₂O₃'s and HfO₂'s on silicon 0.9 to 2.3 eV too high. Nine of the alloy channels weren't compared, SiGe among them. The channel's gap, which the barrier for electrons subtracts, is unchecked, as are the density, the permittivity and the bonds.", "properties": {}}, "caveats": ["The potential feels no long-range field, and it sets where the ions near the interface end up, and so the interface's dipole. Melting eight pairs again in r²SCAN moved their mean barriers by up to 0.7 eV, and the standard errors leave that out.", "A stack has a gap if r²SCAN gives it over 0.3 eV at its one k-point. The others are averaged in, and the mean is unsound if they are the majority.", "By our own rule, a cell is partly crystallised if its cations' strongest Bragg peak is over half a perfect crystal's. Glassy ones have 0.15 to 0.4 of it, and some lie between.", "The hybrid's gaps of these glasses can miss those of real films by about 2 eV either way. Silica's is 9.9 eV against a measured 8.9 (Afanas'ev and Stesmans, 2000)."], "this_stack": {"electron_barrier_ev": 2.436, "hole_barrier_ev": 2.169, "r2scan_gap_at_one_k_point_ev": 0.06}, "mean_of_all_stacks": {"electron_barrier_ev": 2.521, "hole_barrier_ev": 2.083, "percent_with_a_gap": 80.0}, "partly_crystallised": false, "strongest_bragg_peak_of_the_cations": 0.141, "mean_atom_of_the_channel_faces": {"bonds_to_insulator_anions": 1.75, "bonds_to_insulator_cations": 0.438, "bonds_along_the_face": 0.0, "share_with_under_four_bonds": 0.25}, "largest_force_left_ev_angstrom": 0.089, "quench_ps": 13.8, "structure_from_learned_potential": {"lattice_angstrom": [[11.336, 0.0, 0.0], [0.0, 11.336, 0.0], [0.0, 0.0, 33.099]], "sites_fractional": [["Ga", 0.9902, 0.0003, 0.4236], ["Ga", 0.2924, 0.2573, 0.4447], ["Ga", 0.0215, 0.5193, 0.4394], ["Ga", 0.2222, 0.7243, 0.4137], ["Ga", 0.5777, 0.0478, 0.4256], ["Ga", 0.7654, 0.2419, 0.4254], ["Ga", 0.4849, 0.4777, 0.4417], ["Ga", 0.7777, 0.7758, 0.413], ["As", 0.137, 0.3723, 0.3957], ["As", 0.3959, 0.132, 0.3928], ["As", 0.1319, 0.8895, 0.3827], ["As", 0.3867, 0.6159, 0.3891], ["As", 0.6272, 0.381, 0.3908], ["As", 0.8811, 0.1274, 0.3775], ["As", 0.6209, 0.8791, 0.3825], ["As", 0.8883, 0.6163, 0.3856], ["Ga", 0.0124, 0.2607, 0.3442], ["Ga", 0.2645, 0.0116, 0.3436], ["Ga", 0.003, 0.7524, 0.3422], ["Ga", 0.2485, 0.4932, 0.3461], ["Ga", 0.5061, 0.2589, 0.3449], ["Ga", 0.7529, 0.0027, 0.3392], ["Ga", 0.4962, 0.7461, 0.3421], ["Ga", 0.7509, 0.4997, 0.3444], ["As", 0.125, 0.125, 0.2997], ["As", 0.375, 0.375, 0.2997], ["As", 0.125, 0.625, 0.2997], ["As", 0.375, 0.875, 0.2997], ["As", 0.625, 0.125, 0.2997], ["As", 0.875, 0.375, 0.2997], ["As", 0.625, 0.625, 0.2997], ["As", 0.875, 0.875, 0.2997], ["Ga", 0.0, 0.0, 0.2569], ["Ga", 0.25, 0.25, 0.2569], ["Ga", 0.0, 0.5, 0.2569], ["Ga", 0.25, 0.75, 0.2569], ["Ga", 0.5, 0.0, 0.2569], ["Ga", 0.75, 0.25, 0.2569], ["Ga", 0.5, 0.5, 0.2569], ["Ga", 0.75, 0.75, 0.2569], ["As", 0.125, 0.375, 0.2141], ["As", 0.375, 0.125, 0.2141], ["As", 0.125, 0.875, 0.2141], ["As", 0.375, 0.625, 0.2141], ["As", 0.625, 0.375, 0.2141], ["As", 0.875, 0.125, 0.2141], ["As", 0.625, 0.875, 0.2141], ["As", 0.875, 0.625, 0.2141], ["Ga", 0.0, 0.25, 0.1712], ["Ga", 0.25, 0.0, 0.1712], ["Ga", 0.0, 0.75, 0.1712], ["Ga", 0.25, 0.5, 0.1712], ["Ga", 0.5, 0.25, 0.1712], ["Ga", 0.75, 0.0, 0.1712], ["Ga", 0.5, 0.75, 0.1712], ["Ga", 0.75, 0.5, 0.1712], ["As", 0.125, 0.125, 0.1284], ["As", 0.375, 0.375, 0.1284], ["As", 0.125, 0.625, 0.1284], ["As", 0.375, 0.875, 0.1284], ["As", 0.625, 0.125, 0.1284], ["As", 0.875, 0.375, 0.1284], ["As", 0.625, 0.625, 0.1284], ["As", 0.875, 0.875, 0.1284], ["Ga", 0.9949, 0.0027, 0.0846], ["Ga", 0.2458, 0.2579, 0.0855], ["Ga", 0.9991, 0.4931, 0.0816], ["Ga", 0.2438, 0.7531, 0.0877], ["Ga", 0.5004, 0.0018, 0.0857], ["Ga", 0.7521, 0.2513, 0.0858], ["Ga", 0.4918, 0.5041, 0.0851], ["Ga", 0.7509, 0.7518, 0.0836], ["As", 0.1431, 0.3898, 0.0386], ["As", 0.3666, 0.121, 0.0448], ["As", 0.1195, 0.8701, 0.0459], ["As", 0.351, 0.6281, 0.0434], ["As", 0.6332, 0.3881, 0.0463], ["As", 0.883, 0.1376, 0.0403], ["As", 0.6222, 0.8794, 0.0423], ["As", 0.8742, 0.6284, 0.0377], ["Ga", 0.0667, 0.2219, 0.0015], ["Ga", 0.2437, 0.9828, 0.0005], ["Ga", 0.0124, 0.7519, 0.9948], ["Ga", 0.2343, 0.5804, 0.9773], ["Ga", 0.4817, 0.2736, 0.0148], ["Ga", 0.7562, 0.0079, 0.0015], ["Ga", 0.4702, 0.7606, 0.0048], ["Ga", 0.7053, 0.5581, 0.9966], ["N", 0.2169, 0.1404, 0.8941], ["N", 0.8527, 0.777, 0.6697], ["Al", 0.4947, 0.3855, 0.5158], ["Si", 0.48, 0.2605, 0.7348], ["N", 0.6195, 0.6472, 0.8661], ["N", 0.3723, 0.6834, 0.6702], ["Si", 0.7227, 0.2898, 0.5667], ["O", 0.5955, 0.3228, 0.5477], ["Al", 0.5758, 0.0403, 0.6844], ["N", 0.0472, 0.6549, 0.78], ["O", 0.2608, 0.4612, 0.6954], ["Si", 0.9154, 0.596, 0.5302], ["Al", 0.9811, 0.2704, 0.7226], ["O", 0.0973, 0.1599, 0.7145], ["O", 0.4963, 0.9975, 0.9208], ["Si", 0.1337, 0.7463, 0.7512], ["Al", 0.9204, 0.3407, 0.4975], ["O", 0.8353, 0.6418, 0.7348], ["O", 0.7592, 0.7885, 0.5947], ["N", 0.2899, 0.8986, 0.8911], ["N", 0.9867, 0.4742, 0.8186], ["N", 0.3201, 0.2872, 0.8339], ["Si", 0.1122, 0.6596, 0.9023], ["N", 0.1683, 0.6584, 0.7097], ["Si", 0.0111, 0.4305, 0.8657], ["Si", 0.6324, 0.3906, 0.7937], ["Al", 0.4714, 0.6008, 0.547], ["Al", 0.4637, 0.8482, 0.5583], ["Al", 0.358, 0.4023, 0.7937], ["Al", 0.1061, 0.9875, 0.7042], ["N", 0.1875, 0.6303, 0.5272], ["Si", 0.2237, 0.0127, 0.8642], ["Al", 0.6932, 0.8655, 0.5535], ["O", 0.8693, 0.339, 0.4486], ["N", 0.7277, 0.0202, 0.6521], ["O", 0.7662, 0.5637, 0.6521], ["Si", 0.8202, 0.8763, 0.9404], ["Si", 0.2332, 0.2796, 0.8741], ["Si", 0.7035, 0.6467, 0.7598], ["O", 0.7424, 0.7181, 0.4713], ["Si", 0.7744, 0.8866, 0.7898], ["Si", 0.5624, 0.0527, 0.7778], ["Si", 0.6559, 0.652, 0.5061], ["N", 0.4713, 0.5175, 0.906], ["N", 0.341, 0.2349, 0.7586], ["O", 0.5008, 0.1397, 0.8111], ["Al", 0.8416, 0.1137, 0.6845], ["N", 0.7128, 0.5159, 0.7868], ["N", 0.4273, 0.758, 0.8326], ["N", 0.2863, 0.0367, 0.8168], ["N", 0.9593, 0.0834, 0.4742], ["O", 0.6409, 0.8749, 0.8605], ["N", 0.2061, 0.9062, 0.6662], ["O", 0.5863, 0.953, 0.5813], ["Si", 0.2186, 0.9273, 0.5303], ["Si", 0.5778, 0.7653, 0.8348], ["N", 0.9624, 0.7323, 0.51], ["Al", 0.1093, 0.4885, 0.5371], ["O", 0.9411, 0.9557, 0.6009], ["Al", 0.5383, 0.4658, 0.954], ["O", 0.3206, 0.1243, 0.6739], ["Al", 0.8288, 0.8868, 0.6315], ["O", 0.7244, 0.2785, 0.7922], ["N", 0.9808, 0.5521, 0.5726], ["O", 0.2637, 0.3925, 0.9019], ["O", 0.3899, 0.5061, 0.626], ["N", 0.2615, 0.6411, 0.888], ["O", 0.6924, 0.4672, 0.9509], ["N", 0.5283, 0.1276, 0.6385], ["O", 0.1779, 0.85, 0.4905], ["O", 0.1997, 0.144, 0.4709], ["Si", 0.0996, 0.1483, 0.9307], ["O", 0.8853, 0.2685, 0.6767], ["N", 0.1152, 0.0437, 0.5388], ["Si", 0.4176, 0.2174, 0.6495], ["Al", 0.6906, 0.6488, 0.6111], ["Si", 0.9712, 0.7007, 0.822], ["Al", 0.1058, 0.4932, 0.6966], ["Si", 0.3178, 0.9333, 0.7777], ["O", 0.6085, 0.4063, 0.8441], ["N", 0.2641, 0.0019, 0.7341], ["O", 0.7677, 0.36, 0.607], ["O", 0.8941, 0.8609, 0.982], ["Si", 0.7964, 0.1544, 0.7874], ["N", 0.8664, 0.8922, 0.4443], ["N", 0.6751, 0.7655, 0.7939], ["N", 0.058, 0.7426, 0.8628], ["O", 0.3947, 0.4534, 0.5514], ["N", 0.5826, 0.7614, 0.532], ["Al", 0.2492, 0.1623, 0.7232], ["O", 0.0859, 0.3056, 0.864], ["N", 0.9049, 0.8443, 0.8161], ["Si", 0.114, 0.7164, 0.494], ["O", 0.8019, 0.8967, 0.7427], ["Si", 0.8186, 0.0226, 0.4764], ["O", 0.086, 0.9784, 0.8553], ["Al", 0.633, 0.9373, 0.9121], ["N", 0.1101, 0.6835, 0.9548], ["O", 0.4242, 0.5285, 0.8237], ["N", 0.1154, 0.6574, 0.4471], ["N", 0.4097, 0.3519, 0.4696], ["O", 0.4672, 0.9409, 0.7751], ["O", 0.3596, 0.9379, 0.5346], ["N", 0.1318, 0.0794, 0.9755], ["Si", 0.6352, 0.0702, 0.6104], ["Si", 0.0545, 0.9525, 0.5742], ["O", 0.4501, 0.7717, 0.914], ["O", 0.9773, 0.1228, 0.9056], ["O", 0.4479, 0.3541, 0.971], ["N", 0.7938, 0.9256, 0.5165], ["O", 0.8202, 0.2974, 0.5326], ["O", 0.3555, 0.286, 0.6124], ["N", 0.7039, 0.7801, 0.9288], ["Si", 0.7726, 0.6663, 0.6899], ["Si", 0.8547, 0.8127, 0.4886], ["Si", 0.4484, 0.6385, 0.6238], ["Si", 0.3211, 0.5185, 0.9135], ["Si", 0.3592, 0.1686, 0.8069], ["O", 0.8526, 0.6374, 0.8465], ["O", 0.056, 0.2762, 0.5134], ["Si", 0.9863, 0.8794, 0.8604], ["O", 0.5692, 0.7179, 0.6395], ["O", 0.3917, 0.6068, 0.7471], ["N", 0.4698, 0.9174, 0.6872], ["Si", 0.3929, 0.906, 0.9307], ["Al", 0.9387, 0.2163, 0.8671], ["O", 0.1543, 0.6558, 0.6221], ["O", 0.9523, 1.0, 0.6864], ["Si", 0.3295, 0.9672, 0.6869], ["O", 0.0541, 0.5257, 0.8977], ["O", 0.7107, 0.1485, 0.5798], ["N", 0.7425, 0.0056, 0.946], ["N", 0.6346, 0.6799, 0.7144], ["Al", 0.5803, 0.6755, 0.9242], ["N", 0.9801, 0.494, 0.4969], ["N", 0.2542, 0.7939, 0.7782], ["Si", 0.3251, 0.418, 0.5947], ["O", 0.0754, 0.281, 0.9488], ["O", 0.7685, 0.6022, 0.5346], ["N", 0.7077, 0.0287, 0.7942], ["O", 0.2243, 0.4983, 0.7897], ["Si", 0.3474, 0.7629, 0.876], ["N", 0.5485, 0.5468, 0.4966], ["Al", 0.213, 0.746, 0.6626], ["N", 0.5102, 0.3725, 0.767], ["Al", 0.5133, 0.761, 0.6889], ["Al", 0.8256, 0.4899, 0.8268], ["N", 0.3607, 0.8789, 0.979], ["N", 0.5534, 0.6282, 0.9783], ["O", 0.0527, 0.8588, 0.7338], ["N", 0.386, 0.7128, 0.5814], ["O", 0.8771, 0.3701, 0.8712], ["Al", 0.7683, 0.7512, 0.8764], ["N", 0.0109, 0.4739, 0.6528], ["N", 0.5649, 0.1306, 0.7322], ["N", 0.0423, 0.4118, 0.7396], ["Si", 0.0785, 0.5004, 0.7797], ["Si", 0.3129, 0.5896, 0.7069], ["Al", 0.2203, 0.7041, 0.5745], ["N", 0.1608, 0.8534, 0.5721], ["O", 0.8959, 0.155, 0.822], ["Si", 0.0747, 0.5271, 0.6109], ["Al", 0.3475, 0.6578, 0.7952], ["N", 0.1813, 0.4436, 0.586], ["N", 0.8829, 0.864, 0.8952], ["O", 0.454, 0.301, 0.6879], ["Si", 0.081, 0.1419, 0.4989], ["N", 0.7032, 0.1046, 0.4567], ["Si", 0.5319, 0.5221, 0.8583], ["Al", 0.862, 0.4101, 0.6444], ["O", 0.5707, 0.5755, 0.5884], ["O", 0.8633, 0.1631, 0.7418], ["Al", 0.9102, 0.8602, 0.7106]]}, "structure_after_r2scan": {"lattice_angstrom": [[11.336, 0.0, 0.0], [0.0, 11.336, 0.0], [0.0, 0.0, 33.099]], "sites_fractional": [["Ga", 0.9894, 0.9948, 0.4235], ["Ga", 0.2886, 0.2534, 0.4442], ["Ga", 0.0156, 0.5144, 0.4386], ["Ga", 0.222, 0.7216, 0.4139], ["Ga", 0.5735, 0.045, 0.4251], ["Ga", 0.7666, 0.2365, 0.4247], ["Ga", 0.4832, 0.4733, 0.4411], ["Ga", 0.7739, 0.7732, 0.4119], ["As", 0.1356, 0.3703, 0.3953], ["As", 0.3939, 0.13, 0.392], ["As", 0.1323, 0.8878, 0.3827], ["As", 0.3864, 0.613, 0.389], ["As", 0.6274, 0.3769, 0.3907], ["As", 0.8832, 0.1233, 0.3765], ["As", 0.618, 0.8773, 0.3817], ["As", 0.8851, 0.6142, 0.3849], ["Ga", 0.0124, 0.2609, 0.344], ["Ga", 0.2641, 0.0113, 0.3435], ["Ga", 0.002, 0.7514, 0.3425], ["Ga", 0.2471, 0.4924, 0.3461], ["Ga", 0.5054, 0.2574, 0.3448], ["Ga", 0.7508, 0.0012, 0.3394], ["Ga", 0.4939, 0.7438, 0.3419], ["Ga", 0.7483, 0.4976, 0.3441], ["As", 0.125, 0.125, 0.2997], ["As", 0.375, 0.375, 0.2997], ["As", 0.125, 0.625, 0.2997], ["As", 0.375, 0.875, 0.2997], ["As", 0.625, 0.125, 0.2997], ["As", 0.875, 0.375, 0.2997], ["As", 0.625, 0.625, 0.2997], ["As", 0.875, 0.875, 0.2997], ["Ga", 0.0, 0.0, 0.2569], ["Ga", 0.25, 0.25, 0.2569], ["Ga", 0.0, 0.5, 0.2569], ["Ga", 0.25, 0.75, 0.2569], ["Ga", 0.5, 0.0, 0.2569], ["Ga", 0.75, 0.25, 0.2569], ["Ga", 0.5, 0.5, 0.2569], ["Ga", 0.75, 0.75, 0.2569], ["As", 0.125, 0.375, 0.2141], ["As", 0.375, 0.125, 0.2141], ["As", 0.125, 0.875, 0.2141], ["As", 0.375, 0.625, 0.2141], ["As", 0.625, 0.375, 0.2141], ["As", 0.875, 0.125, 0.2141], ["As", 0.625, 0.875, 0.2141], ["As", 0.875, 0.625, 0.2141], ["Ga", 0.0, 0.25, 0.1712], ["Ga", 0.25, 0.0, 0.1712], ["Ga", 0.0, 0.75, 0.1712], ["Ga", 0.25, 0.5, 0.1712], ["Ga", 0.5, 0.25, 0.1712], ["Ga", 0.75, 0.0, 0.1712], ["Ga", 0.5, 0.75, 0.1712], ["Ga", 0.75, 0.5, 0.1712], ["As", 0.125, 0.125, 0.1284], ["As", 0.375, 0.375, 0.1284], ["As", 0.125, 0.625, 0.1284], ["As", 0.375, 0.875, 0.1284], ["As", 0.625, 0.125, 0.1284], ["As", 0.875, 0.375, 0.1284], ["As", 0.625, 0.625, 0.1284], ["As", 0.875, 0.875, 0.1284], ["Ga", 0.9931, 0.0039, 0.0844], ["Ga", 0.2448, 0.2586, 0.0848], ["Ga", 0.9967, 0.4955, 0.0816], ["Ga", 0.2433, 0.7545, 0.0871], ["Ga", 0.4993, 0.0015, 0.0857], ["Ga", 0.752, 0.2512, 0.0856], ["Ga", 0.4904, 0.5054, 0.0854], ["Ga", 0.7488, 0.7523, 0.0831], ["As", 0.1377, 0.3897, 0.0373], ["As", 0.3616, 0.1166, 0.0443], ["As", 0.1132, 0.8668, 0.0451], ["As", 0.3452, 0.6202, 0.0425], ["As", 0.6289, 0.3861, 0.0464], ["As", 0.8799, 0.1358, 0.039], ["As", 0.6167, 0.8767, 0.0412], ["As", 0.8672, 0.624, 0.0372], ["Ga", 0.0599, 0.2202, 0.0003], ["Ga", 0.238, 0.9802, 0.9997], ["Ga", 0.0039, 0.7471, 0.9941], ["Ga", 0.2209, 0.5687, 0.977], ["Ga", 0.4754, 0.2711, 0.0156], ["Ga", 0.7526, 0.0048, 0.0], ["Ga", 0.463, 0.7593, 0.0036], ["Ga", 0.6962, 0.5498, 0.9968], ["N", 0.2056, 0.1327, 0.8929], ["N", 0.8426, 0.7681, 0.669], ["Al", 0.4907, 0.3797, 0.5149], ["Si", 0.4692, 0.2521, 0.7341], ["N", 0.6079, 0.6391, 0.8657], ["N", 0.3634, 0.6765, 0.6684], ["Si", 0.7195, 0.2808, 0.5649], ["O", 0.5925, 0.3152, 0.5458], ["Al", 0.5656, 0.0329, 0.6833], ["N", 0.0363, 0.6479, 0.7783], ["O", 0.2528, 0.4551, 0.6929], ["Si", 0.9115, 0.5898, 0.5287], ["Al", 0.9721, 0.2631, 0.7216], ["O", 0.0867, 0.1519, 0.7126], ["O", 0.4852, 0.9893, 0.9188], ["Si", 0.1243, 0.7383, 0.75], ["Al", 0.9184, 0.3338, 0.4966], ["O", 0.8248, 0.6314, 0.7345], ["O", 0.7523, 0.7812, 0.5936], ["N", 0.2783, 0.89, 0.8899], ["N", 0.9784, 0.4687, 0.818], ["N", 0.3071, 0.2792, 0.8323], ["Si", 0.1014, 0.6513, 0.9015], ["N", 0.16, 0.6509, 0.7082], ["Si", 0.0003, 0.423, 0.8651], ["Si", 0.6206, 0.3816, 0.7933], ["Al", 0.4703, 0.5964, 0.5459], ["Al", 0.4584, 0.8419, 0.557], ["Al", 0.3484, 0.3945, 0.7931], ["Al", 0.0965, 0.9783, 0.7022], ["N", 0.1844, 0.6243, 0.5246], ["Si", 0.2117, 0.0046, 0.8631], ["Al", 0.6876, 0.8586, 0.5525], ["O", 0.8716, 0.3346, 0.4468], ["N", 0.72, 0.013, 0.6507], ["O", 0.7588, 0.5547, 0.6516], ["Si", 0.8094, 0.8673, 0.9399], ["Si", 0.2224, 0.2718, 0.873], ["Si", 0.6923, 0.6372, 0.7593], ["O", 0.7374, 0.7143, 0.4692], ["Si", 0.7637, 0.878, 0.7892], ["Si", 0.5511, 0.0445, 0.7769], ["Si", 0.6522, 0.6466, 0.5042], ["N", 0.4601, 0.5095, 0.9055], ["N", 0.33, 0.2254, 0.7571], ["O", 0.488, 0.1315, 0.8098], ["Al", 0.8321, 0.1062, 0.684], ["N", 0.7021, 0.5063, 0.7861], ["N", 0.4164, 0.7501, 0.8317], ["N", 0.273, 0.028, 0.8155], ["N", 0.9552, 0.0793, 0.4734], ["O", 0.6325, 0.865, 0.8599], ["N", 0.1973, 0.8993, 0.6636], ["O", 0.5789, 0.9462, 0.5796], ["Si", 0.2135, 0.9196, 0.5283], ["Si", 0.5671, 0.7567, 0.8339], ["N", 0.9584, 0.7249, 0.5077], ["Al", 0.1061, 0.484, 0.5358], ["O", 0.9371, 0.9458, 0.5997], ["Al", 0.5289, 0.4591, 0.9535], ["O", 0.3121, 0.1167, 0.6723], ["Al", 0.8225, 0.8795, 0.6309], ["O", 0.7119, 0.2692, 0.7908], ["N", 0.9773, 0.546, 0.5708], ["O", 0.2531, 0.384, 0.901], ["O", 0.389, 0.4992, 0.6246], ["N", 0.25, 0.6315, 0.8871], ["O", 0.6828, 0.4655, 0.9495], ["N", 0.5202, 0.1204, 0.6369], ["O", 0.1725, 0.8444, 0.4878], ["O", 0.1942, 0.1392, 0.469], ["Si", 0.0891, 0.1429, 0.9295], ["O", 0.876, 0.2614, 0.6757], ["N", 0.1121, 0.0366, 0.5374], ["Si", 0.4099, 0.21, 0.6485], ["Al", 0.684, 0.6427, 0.6115], ["Si", 0.9606, 0.6926, 0.8207], ["Al", 0.0978, 0.4852, 0.6955], ["Si", 0.3066, 0.9251, 0.7764], ["O", 0.5958, 0.3966, 0.8434], ["N", 0.2536, 0.9925, 0.7321], ["O", 0.7664, 0.3531, 0.6043], ["O", 0.8848, 0.8566, 0.9815], ["Si", 0.7849, 0.1459, 0.7864], ["N", 0.8645, 0.8876, 0.443], ["N", 0.6645, 0.7566, 0.7931], ["N", 0.0477, 0.7334, 0.8616], ["O", 0.3913, 0.4482, 0.5501], ["N", 0.5765, 0.7547, 0.5299], ["Al", 0.2384, 0.153, 0.7217], ["O", 0.0748, 0.298, 0.8628], ["N", 0.896, 0.8371, 0.8149], ["Si", 0.1093, 0.7104, 0.4919], ["O", 0.792, 0.8883, 0.742], ["Si", 0.815, 0.0171, 0.4757], ["O", 0.0737, 0.9699, 0.8552], ["Al", 0.6227, 0.9305, 0.9109], ["N", 0.0995, 0.6763, 0.9541], ["O", 0.4147, 0.5209, 0.8229], ["N", 0.1098, 0.653, 0.4446], ["N", 0.4074, 0.3464, 0.468], ["O", 0.4558, 0.9331, 0.7738], ["O", 0.3549, 0.9289, 0.5318], ["N", 0.1251, 0.0764, 0.9747], ["Si", 0.6284, 0.0633, 0.6095], ["Si", 0.0521, 0.9457, 0.5735], ["O", 0.4372, 0.7627, 0.9133], ["O", 0.9652, 0.1175, 0.9054], ["O", 0.4396, 0.3484, 0.9713], ["N", 0.7875, 0.9184, 0.5148], ["O", 0.8155, 0.2845, 0.5299], ["O", 0.3489, 0.28, 0.6113], ["N", 0.6907, 0.7735, 0.929], ["Si", 0.7638, 0.6572, 0.6898], ["Si", 0.8508, 0.8065, 0.4872], ["Si", 0.4418, 0.6334, 0.6228], ["Si", 0.31, 0.5098, 0.9129], ["Si", 0.3463, 0.1601, 0.8055], ["O", 0.8405, 0.6304, 0.8449], ["O", 0.0538, 0.2707, 0.5129], ["Si", 0.9748, 0.8696, 0.8597], ["O", 0.5617, 0.7105, 0.6388], ["O", 0.3838, 0.6012, 0.7454], ["N", 0.4602, 0.9095, 0.6848], ["Si", 0.382, 0.898, 0.929], ["Al", 0.9271, 0.2088, 0.8662], ["O", 0.1476, 0.6494, 0.6204], ["O", 0.9418, 0.9909, 0.6849], ["Si", 0.3202, 0.9595, 0.685], ["O", 0.0415, 0.5176, 0.8976], ["O", 0.7043, 0.1404, 0.5785], ["N", 0.733, 0.9983, 0.9447], ["N", 0.6252, 0.6711, 0.7136], ["Al", 0.5672, 0.6681, 0.9235], ["N", 0.9772, 0.488, 0.4956], ["N", 0.2451, 0.7853, 0.7766], ["Si", 0.3214, 0.4126, 0.5935], ["O", 0.0666, 0.2764, 0.9474], ["O", 0.7652, 0.5962, 0.5317], ["N", 0.6963, 0.0202, 0.7933], ["O", 0.2165, 0.4942, 0.7883], ["Si", 0.3353, 0.7536, 0.8749], ["N", 0.5455, 0.5404, 0.4948], ["Al", 0.2045, 0.7392, 0.6613], ["N", 0.4986, 0.3644, 0.7662], ["Al", 0.5042, 0.7527, 0.6885], ["Al", 0.8161, 0.4825, 0.8258], ["N", 0.3531, 0.8747, 0.978], ["N", 0.543, 0.6216, 0.9782], ["O", 0.0438, 0.8502, 0.7318], ["N", 0.3815, 0.7062, 0.5798], ["O", 0.8658, 0.363, 0.8698], ["Al", 0.7556, 0.7393, 0.8766], ["N", 0.0038, 0.4659, 0.6513], ["N", 0.5543, 0.1222, 0.7311], ["N", 0.0342, 0.4048, 0.7387], ["Si", 0.0695, 0.494, 0.7789], ["Si", 0.3045, 0.5827, 0.7055], ["Al", 0.2156, 0.6955, 0.5726], ["N", 0.1559, 0.8448, 0.5696], ["O", 0.8855, 0.1487, 0.8208], ["Si", 0.0685, 0.5203, 0.6098], ["Al", 0.338, 0.6492, 0.7939], ["N", 0.1778, 0.4398, 0.5846], ["N", 0.8723, 0.8509, 0.8949], ["O", 0.4464, 0.293, 0.6868], ["Si", 0.0776, 0.1365, 0.4983], ["N", 0.7022, 0.0997, 0.4546], ["Si", 0.5214, 0.5132, 0.8579], ["Al", 0.8549, 0.4014, 0.6436], ["O", 0.5688, 0.57, 0.5866], ["O", 0.8526, 0.1553, 0.7407], ["Al", 0.9001, 0.8523, 0.71]]}, "definitions": "The barrier for holes is the channel's valence edge less the insulator's, and that for electrons is the insulator's conduction edge less the channel's. By our own rule, the glass's valence edge passes over one filled level for every 20 anions, which in oxides usually puts it 0.2 to 0.7 eV under the highest, and with nitrogen can put it further. Its conduction edge passes over up to as many empty levels that are spread over fewer than ten atoms.", "run_times": ["r²SCAN and HSE06 on the channel's crystal in our DFT code (8 atoms): 46 s on 16 vCPUs (Intel Xeon).", "melt, quench and vibrations of the glass with PET-MAD, 6 runs (122 atoms): 2,355 to 3,455 s each on 4 vCPUs (AMD EPYC).", "r²SCAN relaxation of the glass in our DFT code, 6 runs (122 atoms): 114 to 512 s each on 16 vCPUs (AMD EPYC, Intel Xeon).", "levels of the glass in our DFT code, once with HSE06 and twice with dielectric-dependent PBE0, 6 runs (122 atoms): 150 to 488 s each on 16 vCPUs (AMD EPYC, Intel Xeon).", "melt and quench of the insulator on the channel with PET-MAD, 10 runs (261 atoms): 711 to 1,678 s each on 16 vCPUs (AMD EPYC, Intel Xeon).", "r²SCAN relaxation of the stack in our DFT code, 10 runs (261 atoms): 189 to 531 s each on 16 vCPUs (AMD EPYC, Intel Xeon)."]}